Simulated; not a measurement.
{"formula": "VCo2Ni5", "space_group": "Fmm2", "property": "relaxed structure and formation energy", "method": {"name": "r²SCAN", "program": "dft", "known_error": "On magnetic metals in our tests, it missed measured formation enthalpies by 0.08 eV per atom and volumes by 2% on average. Its competing phases and elements may have used any of our builds. Put on one zero, their energies agreed within 0.13 meV per atom in nine of ten, but about one magnetic run in fifty ended in another state."}, "notes": ["A learned potential took the relaxation's first steps, and DFT finished it. No distortion of lower symmetry was looked for, except any that an order of spins or orbitals brings, so the crystal may be unstable against one.", "The hull is built from a list of measured and predicted phases of these elements, in the same method. Most of those were relaxed by a learned potential and then loosely by DFT, which in a few left the potential's cell as it was.", "In our tests the cohesive energies of 22 transition metals missed by 0.4 eV per atom on average, and a compound carries its elements' errors in proportion.", "The states at the Fermi level are averaged over about 0.1 eV.", "A label such as Ni1 counts that element's sites, in the structure's order.", "The formation energy is relative to bcc V, ferromagnetic fcc Co (lower in r²SCAN than its usual form) and ferromagnetic fcc Ni.", "Our list of phases has no other structure of this formula, so none was compared.", "r²SCAN puts the magnetic metals Cr, Fe and Co too low in energy beside many of their compounds, so one that has been made can seem unstable, most of all where that element is among its competing phases. In our tests, the formation energies of CoSb, Co₂P, Zr₂Co, HfCo₂, FeGe, FeSi and Cr₃Si lay about 0.1 to 0.2 eV per atom above measured ones, but those of Pt's alloys with Cr or Fe (CrPt₃, FePt, FePt₃ and Fe₃Pt) lay about as far below.", "r²SCAN can give a metal moments that are too large, or that the real one lacks, and can choose the wrong order."], "values": {"formation_energy_eV_per_atom": -0.034, "energy_above_hull_meV_per_atom": 90, "cohesive_energy_eV_per_atom": 4.71, "band_gap_eV": 0.0, "states_at_fermi_level_per_eV_per_atom": 1.0, "unenhanced_sommerfeld_coefficient_mJ_per_K2_per_mol_of_atoms": 2.36, "density_g_per_cm3": 8.87, "volume_Å3_per_atom": 10.82, "magnetic_order": "ferrimagnetic", "kind_of_order_is_decided_in_this_method": true, "net_moment_μB_per_formula_unit": 4.91, "dimensions_of_bonding": 3, "is_polar": true, "nearest_neighbours_Å": {"Ni–Ni": 2.43, "Co–Co": 2.45, "V–Ni": 2.45}, "neighbours": {"V": "10 Ni at 2.45 to 2.51 Å and 2 Co at 2.47 Å [anticuboctahedron]", "Co": "2 Co at 2.45 Å, 9 Ni at 2.46 to 2.51 Å and 1 V at 2.47 Å [anticuboctahedron]", "Ni1": "2 V at 2.45 Å, 2 Co at 2.46 Å and 8 Ni (2 at 2.48, 4 at 2.49 and 2 at 2.52 Å) [anticuboctahedron]", "Ni2": "6 Ni (2 at 2.45, 2 at 2.46 and 2 at 2.49 Å), 4 Co (2 at 2.49 and 2 at 2.51 Å) and 2 V at 2.50 Å [anticuboctahedron]", "Ni3": "6 Ni at 2.43 to 2.52 Å, 4 Co (2 at 2.49 and 2 at 2.50 Å) and 2 V at 2.49 and 2.51 Å [anticuboctahedron]"}, "lowest_mixture_of_other_formulas": [{"formula": "CoNi", "space_group": "Pmma", "share_of_atoms": 0.5, "formation_energy_eV_per_atom": -0.024, "structure_is_from": "our own calculations"}, {"formula": "VNi3", "space_group": "I4/mmm", "share_of_atoms": 0.5, "formation_energy_eV_per_atom": -0.223, "structure_is_from": "the Materials Project"}], "energy_above_that_mixture_meV_per_atom": 90}, "structure": {"cell": {"a": 4.899, "b": 8.117, "c": 8.706}, "sites": [["V", "4a", 0, 0, 0], ["Co", "8c", 0, 0.252, 0.1599], ["Ni", "4a", 0, 0, 0.4969], ["Ni", "8b", 0.25, 0.25, 0.4087], ["Ni", "8d", 0.2485, 0, 0.2493]], "relaxed_in": "r²SCAN", "before_relaxation": {"source": "a calculated one from the Alexandria database", "space_group": "Fmm2", "cell": {"a": 4.958, "b": 8.165, "c": 8.766}, "sites": [["V", "4a", 0, 0, 0], ["Co", "8c", 0, 0.25, 0.1599], ["Ni", "4a", 0, 0, 0.4985], ["Ni", "8b", 0.25, 0.25, 0.4083], ["Ni", "8d", 0.2487, 0, 0.2485]]}}, "run_times": {"relaxation_and_ground_state": ["The learned potential PET-OMat, first guess at the structure, which DFT may not use (8 atoms): 8 s on 4 vCPUs (AMD EPYC).", "r²SCAN single point (8 atoms, 5×5×5 k-mesh, spin-polarised): 94 s on 4 vCPUs (Intel Xeon).", "r²SCAN relaxation, 2 runs (spin-polarised, 5 steps): 12 s (8 atoms, 8×8×8 k-mesh) and 67 s (16 atoms, 256 k-points) on 16 vCPUs.", "r²SCAN single point, 5 runs (8 atoms, 360 k-points, light settings): from 27 s to 87 s (spin-polarised) on 4 vCPUs (Intel Xeon), summing to 3.8 min.", "r²SCAN single point, 9 runs (spin-polarised): from 13 s to 39 s (both of those: 16 atoms, 180 k-points, light settings) on 16 vCPUs, summing to 3.5 min.", "r²SCAN single point with band energies (8 atoms, 960 k-points, bands at 428 k-points, spin-polarised): 69 s on 16 vCPUs (Intel Xeon).", "Together these used 2.0 vCPU-hours."]}}